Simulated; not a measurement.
{"formula": "ScZr6N8", "space_group": "Fm-3m", "property": "orbital make-up of the electronic states", "method": {"name": "r²SCAN, with Löwdin's projections of the states", "program": "our DFT code", "known_error": "In our tests on 61 crystals, our DFT code and VASP agreed within 0.05 eV on a centre and 1 point on a share nine times in ten, but another choice of orbitals often changes a share by 10 to 60% of itself, and typically moves a centre by 0.1 eV, or by 0.3 for an early metal's d and 0.7 for a metal's p."}, "notes": ["Our DFT code projects the states on free atoms' orbitals, made orthogonal by Löwdin's method, and our own script averages over energy, so counts and shares are approximate.", "A shell's centre is the mean energy of the middle 80% of its filled states, over all its element's atoms, and its marks are the means around their 10% and 90% points. Its count includes its share of the bonds, so a formally empty shell has one too.", "What a shell has below the lowest energy that is counted, as in the 2s bands of N, O and F, is left out, so its count can be short.", "Energies are from the Fermi level, and states are counted down to −12 eV. A shell may have gaps between its marks, so its centre is a mean and needn't be a level. Weight in a distant band can pull a mark far out, and the centre too.", "Densities of states are of both spins, and are converged to about 5%, except beside narrow peaks and in dips. Those at the Fermi level are averaged over about 0.1 eV, so beside a steep edge they take in its tail.", "The rest of the states lies in shells that aren't named, such as most elements' outer s, or in no orbital, as between the atoms. Most metals' empty p shells aren't projected on, so their neighbours' counts and shares take in part of that weight.", "The d shell of Sc is wide enough to take in part of the neighbours' states, so its weight in the filled states and at the Fermi level can be too high."], "values": {"filled_shells": {"Sc 3d": {"electrons_per_atom": 1.4, "centre_eV": -3.73, "lower_mark_eV": -5.4, "upper_mark_eV": -2.4}, "Zr 4d": {"electrons_per_atom": 2.2, "centre_eV": -4.04, "lower_mark_eV": -6.0, "upper_mark_eV": -1.0}, "N 2p": {"electrons_per_atom": 4.1, "centre_eV": -4.09, "lower_mark_eV": -5.8, "upper_mark_eV": -2.2}}, "states_at_the_fermi_level_per_eV_per_atom": 0.16, "mean_states_per_eV_per_atom_in_ranges_from_the_fermi_level": {"−1.5 to 0 eV": 0.12, "−0.3 to 0 eV": 0.16, "0 to 0.3 eV": 0.15, "0 to 1.5 eV": 0.23}, "shares_at_the_fermi_level_percent": {"Zr 4d": 71, "N 2p": 24, "Sc 3d": 2, "the rest": 3}, "states_at_the_fermi_level_per_eV_per_atom_of_its_element": {"Sc 3d": 0.042, "Zr 4d": 0.28, "N 2p": 0.071}}, "structure": {"cell": {"a": 9.078}, "sites": [["Sc", "4a", 0, 0, 0], ["Zr", "24d", 0, 0.25, 0.25], ["N", "8c", 0.25, 0.25, 0.25], ["N", "24e", 0.2407, 0, 0]], "relaxed_in": "r²SCAN", "starting_structure": "a calculated one from the Alexandria database"}, "ground_state": {"method": "r²SCAN", "program": "our DFT code", "energy_above_hull_meV_per_atom": 28, "magnetic_order": "none"}, "notes_on_the_results": {"notes": ["Within 1.5 eV of the Fermi level the density of states, per eV and atom and averaged over about 0.1 eV, is highest (0.37) at the upper end of that range. Within 1.5 eV of the Fermi level it is lowest (0.090) at −1.30 eV."]}, "run_times": {"this_property": ["Our DFT code, r²SCAN single point with density of states (15 atoms, 7×7×7 k-mesh, 13×13×13 k-mesh for the density of states): 10 s on 16 vCPUs (AMD EPYC)."]}}